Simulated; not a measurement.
{"formula": "BaHfF6", "space_group": "Cmme", "property": "elastic stiffness", "method": {"name": "r²SCAN, from the stresses under strains of about 1% with the atoms relaxed, at 0 K", "program": "dft", "known_error": "In our tests of r²SCAN on semiconductors and insulators without moments, the bulk modulus was typically 6% from the measured one (167 crystals), and the shear modulus 4%, mostly too high (57)."}, "notes": ["The constants are the independent ones, in Voigt's notation, with x along a and y in the plane of a and b.", "The first three moduli are a polycrystal's, as Hill's means of Reuss's and Voigt's bounds, and they give the sound speeds and the Debye temperature. The hydrostatic bulk modulus is a single crystal's, in the limit of zero pressure. The minimum conductivity is Cahill's estimate of what vibrations alone would carry in the same solid fully disordered, at high temperature, and isn't the crystal's.", "An elastically stable crystal can still have unstable vibrations.", "The values leave out spin–orbit coupling.", "The remaining notes are on the crystal's structure and ground state.", "The gap of a halide in r²SCAN is typically 25 to 35% too narrow, by our tests.", "With spin–orbit coupling a gap in r²SCAN is usually too narrow, so it needn't be nearer the real one than the gap without."], "caution": "Some of these results are doubtful; see the notes after them.", "structure": {"cell": {"a": 7.578, "b": 11.487, "c": 5.459}, "sites": [["Ba", "4g", 0, 0.25, 0.4375], ["Hf", "4a", 0.25, 0, 0], ["F", "8m", 0, 0.0656, 0.1571], ["F", "16o", 0.1922, 0.1259, 0.7525]], "relaxed_in": "r²SCAN", "starting_structure": "a calculated one from the Materials Project"}, "values": {"bulk_modulus_GPa": 67.6, "shear_modulus_GPa": 28.6, "young_modulus_GPa": 75.2, "poisson_ratio": 0.31, "elastically_stable": true, "elastic_constants_GPa": {"C11": 166, "C12": 44.6, "C13": 15.2, "C22": 141, "C23": 88.6, "C33": 83.5, "C44": 59.8, "C55": 21.9, "C66": 19.1}, "density_g_per_cm3": 6.01, "hydrostatic_bulk_modulus_GPa": 58.7, "bulk_modulus_bounds_GPa": [58.7, 76.4], "shear_modulus_bounds_GPa": [20.9, 36.3], "universal_anisotropy_index": 4.0, "bulk_over_shear_modulus": 2.36, "young_moduli_along_x_y_z_GPa": [146, 42.1, 26.8], "linear_compressibilities_along_x_y_z_per_TPa": [5.84, -4.83, 16.0], "longitudinal_sound_speed_km_per_s": 4.19, "transverse_sound_speed_km_per_s": 2.18, "mean_sound_speed_km_per_s": 2.44, "debye_temperature_K": 296, "minimum_lattice_thermal_conductivity_W_per_m_K": 0.79}, "ground_state": {"method": "r²SCAN", "program": "dft", "energy_above_hull_meV_per_atom": 9, "magnetic_order": "none"}, "notes_on_the_results": {"notes": ["The crystal is so anisotropic that its polycrystal's shear modulus, and what follows from that, is only a rough guide.", "The remaining notes are on the crystal's structure and ground state.", "The crystal lies 9 meV per atom above another structure of this formula, one built by analogy with a form of BaZrF₆, in space group P2_1/c."]}, "run_times": {"this_property": ["r²SCAN relaxation in a fixed cell for the elastic constants, 7 runs (16 atoms, 72 k-points): from 31 s (4 steps) to 47 s (7 steps) on 4 vCPUs, summing to 4.3 min."]}}